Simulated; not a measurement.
{"material": "amorphous HfO₂", "defect": "Ag in place of Hf", "method": "These results are calculated by density functional theory, in the hybrid HSE06 unless a key names another functional. The film is modelled by 6 periodic cells, with no surface, which were chosen from 12 for a low energy and a wide gap. First the learned potential PET-MAD-S 1.6 quenched them from the melt at about 70 K/ps, with springs to keep hot anions from pairing. r²SCAN then aged each by keeping whichever of over 100 local disturbances lowered it, and r²SCAN+rVV10 relaxed it to zero stress. Plain r²SCAN then relaxed its atoms once more. Each site is a random Hf atom of a cell. The film only relaxes about the defect, and isn't melted or annealed with it, so an impurity that was there during growth may be bonded otherwise. Our plane-wave PAW DFT code relaxed each charge at fixed volume and spin, first in r²SCAN (500 eV) from distorted starts and from the neighbouring charges' structures, and then in HSE06 (450 eV) from the best of those, at Γ. Spin–orbit coupling and zero-point motion are left out. Charged cells have Kumagai and Oba's correction, and vertical levels that of Gake et al., both in our own code, with the film's dielectric constants from perturbation theory in r²SCAN, at Γ in one to three of its cells.", "known_error": "In our tests, mostly on vacancies, H and main-group guests in oxides and nitrides, a site's thermodynamic level in HSE06 moved by 0.05 eV in VASP at the same structures (root mean square), by 0.2 in a cell four times as large, and by 0.2 with 60% more starts, which moved a mean of six sites by 0.1. Most hardly moved, and a few by 1 eV or more. Those starts moved HSE06's vertical levels by 0.4 eV, and formation energies in both HSE06 and r²SCAN by 0.2, apart from two sites in Si₃N₄. Where we compared them, HSE06's gaps of such cells lay from about 1.5 eV under measured ones (SiO₂ and AlN) to about 1 over (Nb₂O₅), so whether a level near an edge is in a real film's gap isn't settled.", "check_against_measurements": "In HSE06, eleven vertical levels in amorphous oxides were 0.9 eV from measured absorption, photoemission and detrapping energies (root mean square), which misses our bar of 0.6, though an absorption also has the attraction that these leave out. The error in a change was 1.2 eV, against 2.1 for predicting none. HSE06's thermodynamic levels in two silicate glasses failed against redox potentials in melts: under 80% of pairs were in order, and changes were worse than predicting none. A melt compensates each charge and these cells don't, and the errors follow the defect's charge, by about 1 eV for each unit.", "definitions": "A level is the Fermi level at which two relaxed charges are equal in energy, whatever barrier lies between them. A vertical level keeps the atoms of its first charge, and has no attraction between electron and hole. Each method's edges are its own highest filled and lowest empty levels of the same cell with nothing added. They can be tail states, and they and the film's own traps can lie on the miscoordinated atoms that a fast quench leaves. U is the level at which a charge gains an electron less that at which it loses one. It is given only at sites where every carrier is on or beside the defect, and the spin on the Ag changes in both steps with no bond between anions made or broken, so its mean needn't be the difference of the mean levels. A carrier counts as spread if under about half of it lies in a sphere of 15 atoms' volume. So small a cell can't hold a shallow, hydrogen-like state. A state with no unpaired electron is spin-restricted. Each method has its own state of each charge, which is the lowest that it found, except that one with a spread carrier has to be 0.7 eV lower to count, and one with a carrier trapped elsewhere 0.5 eV. Charges that weren't tried can be lower, as the film itself can trap further carriers. A bond is any contact within 0.45 Å of the covalent radii's sum that no third atom bridges at over 80°. Formation energies have the Fermi level at the method's own valence edge, and exchange atoms with fcc Ag and hcp Hf. They leave out what the glass itself gained, where undoing the defect shows a gain. If the Ag held all the change, its formal valence would be the charge plus 4. An atom's spin or share is that in its Voronoi cell.", "charges_tried": ["0", "−1", "−2", "−3"], "site": "2 of 6", "place_angstrom": [5.94, 4.17, 10.67], "bonds_of_the_Hf_that_was_there_in_r2scan": "O at 2.04, O at 2.10, O at 2.12, O at 2.14, O at 2.16, O at 2.18, O at 2.23 Å", "the_host_cells_atoms_by_number_of_bonds_in_r2scan": {"Hf": {"6": 9, "7": 20, "8": 6, "9": 1}, "O": {"2": 1, "3": 37, "4": 32, "5": 2}}, "structure_before_relaxing_made_from_the_r2scan_host": {"lattice_angstrom": [[10.716, 0.198, -0.135], [0.195, 10.856, 0.181], [-0.131, 0.181, 10.721]], "positions_angstrom": {"Hf1": [1.67, 3.96, 5.41], "Hf2": [6.84, 9.04, 3.73], "Hf3": [1.4, 0.49, 5.13], "Hf4": [10.37, 1.7, 2.47], "Hf5": [6.75, 5.89, 2.44], "Hf6": [5.94, 1.47, 8.75], "Hf7": [9.3, 11.17, 10.78], "Hf8": [10.06, 5.91, 7.61], "Hf9": [9.34, 3.9, 4.69], "Hf10": [2.89, 4.46, 9.14], "Hf11": [5.9, 4.32, 7.35], "Hf12": [2.96, 1.64, 7.52], "Hf13": [10.06, 9.2, 4.92], "Hf14": [5.26, 6.97, 9.06], "Hf15": [3.14, 9.58, 9.57], "Hf16": [7.66, 6.71, 5.67], "Hf17": [6.6, 9.41, 0.5], "Hf18": [2.44, 4.19, 1.81], "Hf19": [4.82, 9.37, 6.46], "Hf20": [9.97, 4.2, 0.06], "Hf21": [1.61, 8.99, 2.24], "Hf22": [10.19, 6.52, 2.88], "Hf23": [7.77, 9.19, 8.01], "Hf24": [6.88, 1.93, 2.2], "Hf25": [0.23, 10.12, 8.13], "Hf26": [4.4, 6.13, 4.87], "Hf27": [4.11, 7.13, 1.28], "Hf28": [2.0, 7.46, 6.84], "Hf29": [1.72, 1.21, 0.14], "Hf30": [8.98, 7.84, 10.76], "Hf31": [9.47, 2.66, 7.6], "Hf32": [4.57, 2.64, 4.63], "Hf33": [1.31, 6.86, 10.36], "Hf34": [4.22, 10.75, 2.73], "Hf35": [7.54, 0.67, 5.51], "O36": [5.91, 6.32, 6.53], "O37": [1.08, 9.46, 6.24], "O38": [8.3, 10.36, 4.19], "O39": [10.89, 7.74, 1.1], "O40": [1.42, 5.94, 8.25], "O41": [3.9, 3.96, 0.49], "O42": [8.36, 4.91, 6.44], "O43": [4.77, 8.72, 10.52], "O44": [1.63, 2.27, 1.87], "O45": [2.92, 12.92, 5.52], "O46": [9.86, 4.17, 8.78], "O47": [5.77, 6.01, 0.48], "O48": [3.08, 4.05, 3.8], "O49": [10.38, 2.18, 0.23], "O50": [2.34, 2.45, 9.4], "O51": [8.77, 2.79, 3.06], "O52": [10.02, 6.48, 9.68], "O53": [5.26, 10.09, 4.49], "O54": [4.22, 5.5, 7.98], "O55": [8.57, 6.46, 1.55], "O56": [6.48, 1.84, 4.32], "O57": [3.57, 8.38, 7.98], "O58": [6.67, 10.97, 7.29], "O59": [7.33, 10.84, 9.79], "O60": [0.13, 5.08, 4.43], "O61": [7.0, 8.8, 5.87], "O62": [0.42, 2.4, 4.34], "O63": [8.83, 2.14, 5.75], "O64": [1.35, 4.74, 10.56], "O65": [10.68, 10.97, 4.02], "O66": [6.36, 8.0, 1.96], "O67": [7.37, 2.75, 7.96], "O68": [8.59, 9.35, 1.06], "O69": [3.64, 8.67, 2.54], "O70": [2.53, 3.62, 7.25], "O71": [4.54, 1.8, 2.78], "O72": [8.55, 0.98, 1.52], "O73": [10.65, 4.05, 6.44], "O74": [2.51, 5.83, 5.66], "O75": [3.22, 0.0, 0.67], "O76": [6.55, 5.36, 8.98], "O77": [4.63, 5.95, 2.85], "O78": [8.79, 7.82, 4.11], "O79": [1.26, 8.44, 8.75], "O80": [4.18, 0.38, 8.78], "O81": [0.54, 10.55, 1.32], "O82": [3.32, 10.74, 6.54], "O83": [2.19, -0.24, 3.37], "O84": [8.21, 5.38, 3.88], "O85": [5.37, 4.34, 5.25], "O86": [2.31, 6.24, 1.68], "O87": [6.34, 3.89, 2.11], "O88": [6.27, 7.04, 4.18], "O89": [4.9, 2.24, 6.76], "O90": [5.87, 8.63, 8.04], "O91": [10.81, 4.87, 1.8], "O92": [6.27, 1.91, 0.17], "O93": [0.72, 1.14, 7.0], "O94": [8.09, 4.01, 0.23], "O95": [6.27, 10.57, 2.16], "O96": [10.72, 7.36, 6.23], "O97": [2.37, 8.43, 0.4], "O98": [3.75, 7.97, 5.53], "O99": [9.25, 10.14, 6.7], "O100": [8.51, 7.34, 7.49], "O101": [0.61, 8.02, 3.7], "O102": [9.55, 9.42, 9.36], "O103": [4.92, 3.32, 8.99], "O104": [7.22, 8.08, 9.89], "O105": [3.35, 6.57, 10.04], "O106": [1.63, 10.9, 9.43], "O107": [9.58, 1.03, 8.72], "Ag108": [5.94, 4.17, 10.67]}}, "gap_in_hse06_ev": 5.43, "gap_in_r2scan_ev": 4.33, "levels": [{"charges": "0/−1", "above_valence_edge_in_hse06_ev": 1.11, "below_conduction_edge_in_hse06_ev": 4.32, "above_valence_edge_in_r2scan_ev": 0.26}, {"charges": "−1/−2", "above_valence_edge_in_hse06_ev": 1.45, "below_conduction_edge_in_hse06_ev": 3.98, "above_valence_edge_in_r2scan_ev": 0.94}, {"charges": "−2/−3", "above_valence_edge_in_hse06_ev": 1.85, "below_conduction_edge_in_hse06_ev": 3.58, "above_valence_edge_in_r2scan_ev": 1.29}], "vertical_levels": [{"from_charge": "0", "to_charge": "−1", "above_valence_edge_in_hse06_ev": 3.46, "below_conduction_edge_in_hse06_ev": 1.97}, {"from_charge": "−1", "to_charge": "−2", "above_valence_edge_in_hse06_ev": 2.76, "below_conduction_edge_in_hse06_ev": 2.68}, {"from_charge": "−2", "to_charge": "−1", "above_valence_edge_in_hse06_ev": 0.36, "below_conduction_edge_in_hse06_ev": 5.07}, {"from_charge": "−2", "to_charge": "−3", "above_valence_edge_in_hse06_ev": 3.32, "below_conduction_edge_in_hse06_ev": 2.12}, {"from_charge": "−3", "to_charge": "−2", "above_valence_edge_in_hse06_ev": 0.6, "below_conduction_edge_in_hse06_ev": 4.83}], "u_by_charge_in_hse06_ev": {"−2": 0.4}, "states_in_hse06": [{"charge": "0", "unpaired_electrons": 1, "carriers": "on or beside the defect", "lowest_of_the_charges_tried_at_fermi_levels": "below 1.11 eV", "formation_energy_in_r2scan_ev": 12.56, "bonds_of_the_added_Ag": "O at 2.05, O at 2.11, O at 2.13, O at 2.20, O at 2.50 Å", "new_bonds_between_anions": ["O92–O94 at 1.43 Å"], "atoms_with_most_spin": [{"atom": "Ag108", "spin": 0.49}, {"atom": "O94", "spin": 0.13, "from_the_added_atom_angstrom": 2.1, "bonds": "O at 1.43, Ag at 2.11, Hf at 2.31, Hf at 2.81 Å"}, {"atom": "O103", "spin": 0.13, "from_the_added_atom_angstrom": 2.1, "bonds": "Hf at 2.04, Ag at 2.13, Hf at 2.21, Hf at 2.65 Å"}, {"atom": "O41", "spin": 0.11, "from_the_added_atom_angstrom": 2.0, "bonds": "Hf at 1.98, Ag at 2.05, Hf at 2.17 Å"}], "other_minima": [{"uncorrected_energy_over_this_in_hse06_ev": 0.2, "unpaired_electrons": 1}, {"uncorrected_energy_over_this_in_hse06_ev": 0.7, "unpaired_electrons": 1}, {"uncorrected_energy_over_this_in_hse06_ev": 0.78, "unpaired_electrons": 1}, {"uncorrected_energy_over_this_in_hse06_ev": 1.02, "unpaired_electrons": 3}, {"uncorrected_energy_over_this_in_hse06_ev": 1.06, "unpaired_electrons": 3}], "unpaired_electrons_tried_in_either_method": [1, 3], "starts": {"HSE06": 7, "r²SCAN": 20}, "largest_force_ev_per_angstrom": 0.011, "relaxed_positions_of_atoms_that_moved_over_0.15_angstrom": {"Hf6": [6.0, 1.36, 8.53], "Hf7": [9.11, 11.3, 10.79], "Hf14": [5.47, 6.77, 9.24], "Hf18": [2.23, 4.16, 1.91], "Hf20": [9.93, 4.38, 0.09], "Hf24": [7.04, 1.98, 2.42], "Hf31": [9.67, 2.62, 7.57], "Hf35": [7.65, 0.84, 5.69], "O38": [8.25, 10.44, 4.35], "O41": [3.56, 3.9, 0.47], "O42": [8.47, 4.93, 6.31], "O46": [9.61, 4.17, 8.81], "O49": [10.27, 2.36, 0.33], "O50": [2.2, 2.48, 9.35], "O54": [4.35, 5.39, 8.16], "O55": [8.66, 6.01, 1.19], "O56": [6.58, 1.91, 4.43], "O57": [3.43, 8.57, 7.87], "O58": [6.55, 10.8, 7.15], "O59": [7.24, 10.64, 9.62], "O60": [0.25, 5.16, 4.45], "O63": [9.12, 2.16, 5.68], "O64": [1.1, 4.74, 10.55], "O66": [6.64, 8.01, 1.96], "O67": [7.48, 2.41, 7.52], "O72": [8.64, 0.89, 1.76], "O76": [6.81, 5.37, 8.81], "O84": [8.4, 5.49, 3.74], "O87": [6.4, 3.9, 2.33], "O90": [5.8, 8.43, 8.03], "O91": [10.81, 4.74, 1.9], "O92": [7.48, 1.69, -0.41], "O94": [7.57, 2.89, 0.36], "O103": [5.06, 3.09, 9.06], "O107": [9.76, 1.06, 8.82], "Ag108": [5.44, 3.76, 11.04]}}, {"charge": "−1", "unpaired_electrons": 0, "carriers": "on or beside the defect", "lowest_of_the_charges_tried_at_fermi_levels": "above 1.11 eV and below 1.45 eV", "formation_energy_in_r2scan_ev": 12.82, "correction_included_in_hse06_ev": 0.11, "bonds_of_the_added_Ag": "O at 1.96, O at 1.99, O at 2.01, O at 2.09 Å", "other_minima": [{"uncorrected_energy_over_this_in_hse06_ev": 0.21, "unpaired_electrons": 0}, {"uncorrected_energy_over_this_in_hse06_ev": 0.4, "unpaired_electrons": 2}, {"uncorrected_energy_over_this_in_hse06_ev": 0.92, "unpaired_electrons": 0}, {"uncorrected_energy_over_this_in_hse06_ev": 3.56, "unpaired_electrons": 2, "carriers": "some trapped elsewhere in the film"}], "unpaired_electrons_tried_in_either_method": [0, 2], "starts": {"HSE06": 5, "r²SCAN": 21}, "largest_force_ev_per_angstrom": 0.042, "relaxed_positions_of_atoms_that_moved_over_0.15_angstrom": {"Hf1": [1.78, 3.99, 5.31], "Hf6": [6.13, 1.49, 8.87], "Hf11": [6.16, 4.45, 7.43], "Hf12": [3.5, 1.84, 7.27], "Hf14": [5.37, 6.89, 9.24], "Hf15": [3.28, 9.78, 9.68], "Hf18": [2.3, 4.17, 1.73], "Hf19": [4.72, 9.43, 6.56], "Hf20": [9.77, 4.24, 0.08], "Hf24": [7.17, 2.29, 2.06], "Hf26": [4.48, 6.19, 4.99], "Hf29": [1.66, 1.27, -0.01], "Hf31": [9.56, 2.55, 7.52], "Hf32": [4.75, 2.79, 4.27], "Hf35": [7.2, 0.86, 5.55], "O36": [6.05, 6.29, 6.47], "O38": [8.19, 10.42, 4.38], "O41": [3.84, 3.86, 0.32], "O45": [3.06, 12.99, 5.42], "O48": [3.02, 4.09, 3.64], "O50": [2.39, 2.36, 9.21], "O51": [8.96, 2.96, 2.96], "O54": [4.4, 5.5, 8.1], "O56": [6.56, 1.79, 3.93], "O57": [3.28, 8.67, 8.02], "O58": [6.91, 10.93, 7.57], "O59": [7.32, 11.02, 10.2], "O60": [0.22, 5.04, 4.31], "O63": [8.67, 2.2, 5.71], "O71": [4.27, 1.83, 2.61], "O76": [6.78, 5.48, 8.98], "O77": [4.62, 6.08, 2.95], "O79": [0.9, 8.2, 8.68], "O80": [4.35, 0.38, 8.68], "O84": [8.4, 5.5, 3.86], "O85": [5.05, 4.32, 5.54], "O87": [6.16, 3.97, 2.86], "O89": [5.28, 1.74, 6.09], "O90": [5.74, 8.53, 8.08], "O92": [6.13, 2.06, 0.16], "O93": [0.4, 1.05, 6.91], "O94": [7.86, 3.85, 0.71], "O95": [6.17, 10.47, 2.21], "O96": [10.68, 7.18, 6.15], "O99": [9.25, 9.96, 6.75], "O103": [4.84, 3.05, 8.4], "O106": [1.54, 10.77, 9.5], "Ag108": [5.69, 4.17, 10.97]}}, {"charge": "−2", "unpaired_electrons": 1, "carriers": "on or beside the defect", "lowest_of_the_charges_tried_at_fermi_levels": "above 1.45 eV and below 1.85 eV", "formation_energy_in_r2scan_ev": 13.75, "correction_included_in_hse06_ev": 0.4, "bonds_of_the_added_Ag": "O at 2.12, O at 2.12, O at 2.13, O at 2.30, O at 2.52 Å", "atoms_with_most_spin": [{"atom": "Ag108", "spin": 0.47}, {"atom": "O92", "spin": 0.15, "from_the_added_atom_angstrom": 2.1, "bonds": "Hf at 2.05, Ag at 2.12, Hf at 2.12 Å"}, {"atom": "O41", "spin": 0.14, "from_the_added_atom_angstrom": 2.1, "bonds": "Hf at 2.03, Ag at 2.12, Hf at 2.17 Å"}, {"atom": "O47", "spin": 0.12, "from_the_added_atom_angstrom": 2.1, "bonds": "Ag at 2.13, Hf at 2.15, Hf at 2.16, Hf at 2.16 Å"}], "unpaired_electrons_tried_in_either_method": [1], "starts": {"HSE06": 1, "r²SCAN": 12}, "largest_force_ev_per_angstrom": 0.018, "relaxed_positions_of_atoms_that_moved_over_0.15_angstrom": {"Hf1": [1.78, 4.02, 5.31], "Hf6": [6.13, 1.45, 8.87], "Hf11": [6.14, 4.44, 7.41], "Hf12": [3.5, 1.88, 7.25], "Hf14": [5.39, 6.87, 9.27], "Hf15": [3.26, 9.79, 9.69], "Hf18": [2.27, 4.18, 1.73], "Hf19": [4.78, 9.48, 6.61], "Hf24": [7.22, 2.37, 1.94], "Hf26": [4.48, 6.24, 4.99], "Hf29": [1.72, 1.31, 0.01], "Hf31": [9.55, 2.55, 7.49], "Hf32": [4.76, 2.85, 4.19], "Hf35": [7.14, 0.94, 5.48], "O38": [8.19, 10.44, 4.42], "O41": [3.7, 3.79, 0.35], "O45": [3.04, 13.03, 5.41], "O46": [9.73, 4.09, 8.75], "O48": [3.0, 4.13, 3.63], "O50": [2.37, 2.37, 9.17], "O51": [8.99, 2.93, 2.97], "O54": [4.4, 5.48, 8.13], "O56": [6.55, 1.82, 3.82], "O57": [3.31, 8.71, 8.02], "O58": [6.74, 10.88, 7.41], "O59": [7.37, 10.81, 9.94], "O63": [8.66, 2.22, 5.68], "O71": [4.17, 1.82, 2.62], "O76": [6.78, 5.44, 8.97], "O77": [4.6, 6.12, 2.96], "O79": [0.98, 8.24, 8.69], "O80": [4.33, 0.38, 8.67], "O82": [3.27, 10.89, 6.57], "O84": [8.38, 5.49, 3.86], "O85": [5.04, 4.36, 5.51], "O87": [6.12, 3.99, 2.77], "O89": [5.27, 1.84, 6.01], "O90": [5.77, 8.51, 8.1], "O93": [0.41, 1.06, 6.91], "O94": [8.02, 3.86, 0.71], "O98": [3.8, 8.04, 5.68], "O99": [9.26, 9.95, 6.79], "O103": [4.85, 3.02, 8.38], "O106": [1.51, 10.81, 9.54], "Ag108": [5.67, 4.15, 10.83]}}, {"charge": "−3", "unpaired_electrons": 0, "carriers": "on or beside the defect", "lowest_of_the_charges_tried_at_fermi_levels": "above 1.85 eV", "formation_energy_in_r2scan_ev": 15.04, "correction_included_in_hse06_ev": 0.82, "bonds_of_the_added_Ag": "O at 2.28, O at 2.29, O at 2.32 Å", "unpaired_electrons_tried_in_either_method": [0, 2], "starts": {"HSE06": 1, "r²SCAN": 11}, "largest_force_ev_per_angstrom": 0.04, "relaxed_positions_of_atoms_that_moved_over_0.15_angstrom": {"Hf1": [1.77, 4.03, 5.29], "Hf6": [6.14, 1.41, 8.87], "Hf10": [2.8, 4.41, 9.01], "Hf11": [6.11, 4.42, 7.41], "Hf12": [3.49, 1.89, 7.22], "Hf14": [5.41, 6.83, 9.3], "Hf15": [3.21, 9.8, 9.71], "Hf18": [2.12, 4.17, 1.76], "Hf19": [4.81, 9.5, 6.65], "Hf24": [7.23, 2.41, 1.83], "Hf26": [4.47, 6.25, 4.98], "Hf29": [1.92, 1.49, 0.03], "Hf31": [9.54, 2.55, 7.48], "Hf32": [4.76, 2.88, 4.13], "Hf35": [7.1, 0.97, 5.42], "O38": [8.19, 10.42, 4.43], "O41": [3.27, 3.26, 0.32], "O44": [1.45, 2.23, 1.92], "O45": [3.01, 13.04, 5.41], "O46": [9.69, 4.11, 8.71], "O48": [2.97, 4.13, 3.6], "O49": [10.46, 2.2, 0.06], "O50": [2.25, 2.37, 8.95], "O51": [8.97, 2.9, 2.99], "O54": [4.39, 5.44, 8.16], "O56": [6.54, 1.84, 3.74], "O57": [3.34, 8.73, 8.02], "O59": [7.39, 10.66, 9.78], "O63": [8.63, 2.23, 5.67], "O64": [1.21, 4.73, 10.43], "O70": [2.66, 3.76, 7.07], "O71": [4.08, 1.78, 2.66], "O76": [6.79, 5.43, 8.94], "O77": [4.59, 6.13, 2.95], "O79": [1.05, 8.27, 8.71], "O80": [4.31, 0.38, 8.67], "O82": [3.28, 10.9, 6.55], "O84": [8.34, 5.47, 3.85], "O85": [5.04, 4.38, 5.47], "O87": [6.06, 3.98, 2.67], "O89": [5.27, 1.88, 5.94], "O90": [5.78, 8.47, 8.11], "O92": [6.35, 1.73, 0.08], "O93": [0.39, 1.06, 6.9], "O94": [8.09, 3.84, 0.69], "O95": [6.16, 10.46, 2.23], "O98": [3.81, 8.05, 5.7], "O99": [9.27, 9.93, 6.84], "O103": [4.85, 2.98, 8.37], "O106": [1.49, 10.87, 9.61], "Ag108": [5.33, 4.05, 10.77]}}]}